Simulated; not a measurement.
{"formula": "LaAuOTe", "space_group": "Cmme", "property": "lattice thermal conductivity", "of": {"temperature_K": 600}, "method": {"name": "the phonons' Boltzmann equation with three-phonon, four-phonon and isotope scattering, and wave-like tunnelling between branches, on forces from r²SCAN", "program": "The DFT code, phono3py 4.13 and FourPhonon 1.3, with our own scripts for the force constants", "known_error": "In our tests near 300 K, some in PBEsol, crystals that were too anharmonic for this method or had imaginary modes came out at 0.3 to 4 times the measured value."}, "notes": ["The crystal is taken as perfectly ordered, and any mixing of its elements on one kind of site, as in a solid solution, would usually lower the conductivity, and greatly if their masses differ widely.", "Wavevectors q are in the reciprocal axes of the conventional cell.", "The values leave out spin–orbit coupling.", "The remaining notes are on the crystal's structure and ground state.", "With spin–orbit coupling a gap in r²SCAN is usually too narrow, so it needn't be nearer the real one than the gap without."], "caution": "Some of these results are doubtful; see the notes after them.", "structure": {"cell": {"a": 5.969, "b": 6.017, "c": 10.331}, "sites": [["La", "4g", 0, 0.25, 0.3872], ["Au", "4e", 0.25, 0.25, 0], ["O", "4b", 0.25, 0, 0.5], ["Te", "4g", 0, 0.25, 0.7881]], "relaxed_in": "r²SCAN", "starting_structure": "a calculated one from the Open Quantum Materials Database"}, "values": {"conductivity_W_per_m_K": null}, "ground_state": {"method": "r²SCAN", "program": "dft", "energy_above_hull_meV_per_atom": 51, "magnetic_order": "none"}, "notes_on_the_results": {"notes": ["The conductivity isn't settled, since at 600 K the calculated widths of its phonons are on average 19.2% of their frequencies, counting none as over 100%, and we trust this perturbation theory only up to 8%. Without four-phonon scattering, whose calculated rates are unsure once they are so high, the mean width would be 7.2%. The fitted force constants give no imaginary phonon.", "The solution itself came to 0.77 W/(m K), as a mean over directions. That and the figures below may be far off, and count as no values. In our tests, crystals that were too anharmonic mostly came out at 0.4 to 0.9 times their measured conductivities, but CuI at 4 times. The force constants were fitted to the forces in 140 randomly displaced supercells, with Born charges found by perturbation theory with r²SCAN.", "By direction, the solution came to 0.98 W/(m K) along a, 1.02 along b and 0.33 along c.", "The heat capacity is 1.75 MJ/(m³ K). In displacements as large as classical thermal motion's, the cubic forces are 29% of the harmonic ones. The strongest bonds set that figure, which says little of a loosely held atom. Over all the modes, most of which carry little heat, the phonons' widths are on average 19.2% of their frequencies, and would be 7.2% without four-phonon scattering. Four-phonon collisions make 24% of the scattering of those that carry the heat.", "Half of the heat is carried by phonons below 101 cm⁻¹, and nine tenths below 363, in a spectrum that reaches 495 and whose widest gap runs from 201 to 245. Half is carried by free paths of over 1.4 nm, in modes that hold 7.4% of the heat capacity. Half is carried by phonons that are faster than 1.8 km/s, and half by those that live longer than 0.80 ps. These medians follow whichever modes still carry the heat, so more scattering can raise them. Those figures are of the mean over directions. In the worst one, half of the heat is carried by modes that hold 0.10% of the heat capacity, and the carriers' velocities have a median component that way of 1.3 km/s, and their lifetimes a median of 4.6 ps. In the best, those are 3.5%, 1.6 km/s and 0.76 ps.", "By frequency, in steps of 50 cm⁻¹ from zero, the shares of the heat are 31, 18, 8, 4, 0, 10, 16, 4 and 5%, with 2% above 450. By branch, counted from the lowest at each wavevector, the first 6 carry 11, 13, 3, 2, 3 and 2%, and the other 18 together 66%.", "These are the 8 modes with the largest shares of the heat on this mesh of 1,210 wavevectors, each with its number of equivalent wavevectors, its frequency, speed and lifetime, and their joint share: branch 1 at q = (1/11, 0, 0), ×2, 10 cm⁻¹, 1.8 km/s, 77 ps, 2.6%; branch 2 at q = (0, 1/11, 0), ×2, 10 cm⁻¹, 1.9 km/s, 70 ps, 2.4%; branch 2 at q = (1/11, 0, 1/5), ×4, 13 cm⁻¹, 1.6 km/s, 43 ps, 2.3%; branch 1 at q = (0, 1/11, 0), ×2, 6 cm⁻¹, 1.4 km/s, 110 ps, 2.1%; branch 1 at q = (1/11, 1/11, 0), ×4, 13 cm⁻¹, 2.1 km/s, 24 ps, 2.0%; branch 1 at q = (0, 0, 1/5), ×2, 9 cm⁻¹, 1.3 km/s, 53 ps, 1.3%; branch 2 at q = (1/11, 0, 0), ×2, 12 cm⁻¹, 2.3 km/s, 24 ps, 1.2%; branch 2 at q = (0, 0, 1/5), ×2, 14 cm⁻¹, 2.0 km/s, 23 ps, 1.2%. The modes nearest Γ also stand for the longer waves that the mesh misses, so their shares, and those of the lowest frequencies, depend on the mesh. The four-phonon rates are sampled at random, so the lifetime and share of a mode that is scattered mostly that way can be far off.", "It would be 65% higher without four-phonon scattering, the same with one isotope of each element, and 3% lower by relaxation times, which treat every collision as resisting the flow. The rise without four-phonon scattering is more than those collisions' share suggests, partly since it rests on modes with little other scattering, which are sampled coarsely. Tunnelling between modes gives 20% of it, or 0.15 W/(m K), which is left out of the shares of the heat above. Our own correction for the longest sound waves, which phono3py's mesh samples poorly, gives 6% of the conductivity. In grains of 100 nm, whose walls scatter every phonon, it is 0.71 W/(m K), or 92% as much. That includes 0.15 W/(m K) of tunnelling, which was calculated again with the walls' scattering added to the modes' widths. Of the heat in those grains, tunnelling aside, half is carried below 116 cm⁻¹ and nine tenths below 378, and the lowest three branches carry 19%. With tunnelling, the conductivity within such a grain is 0.90 W/(m K) along a, 0.94 along b and 0.29 along c. Tunnelling isn't calculated again for the mean values without four-phonon scattering and with one isotope of each element, but is held at 0.15 W/(m K).", "By the fitted force constants, the lowest optical mode at Γ is 31 cm⁻¹, moving the atoms mostly along b, with 59% of its kinetic energy on Au, 25% on La and 14% on Te; and the lowest mode of the waves that double the cell, at q = (0, 0, 1/2), is 20 cm⁻¹, moving the atoms mostly along b, with 54% of its kinetic energy on La and 40% on Te. Under 40 cm⁻¹ the fit can be off by tens of cm⁻¹, and can hide a weak instability. A mode can be low because its atoms are heavy, so these shares needn't show which atom is held most loosely.", "At 600 K its phonons are strongly damped. Heat then also shifts their frequencies, which is left out, and can change the value by a third or more.", "A separate calculation of its harmonic spectrum, by frozen waves, found no imaginary mode at its own wavevectors.", "The remaining notes are on the crystal's structure and ground state.", "Without spin–orbit coupling, a narrow gap in r²SCAN of a compound of Sb, Te, Hg or Tl can be too wide as well as too narrow."]}, "run_times": {"this_property": ["Drawing of randomly displaced supercells: 1 s on 4 vCPUs (AMD EPYC).", "r²SCAN single point, 76 runs: from 10 s (32 atoms, 12 k-points) to 26 s (40 atoms, 18 k-points) on 16 vCPUs (AMD EPYC), summing to 20 min.", "r²SCAN single point, 68 runs: from 24 s (24 atoms, 12 k-points) to 42 s (32 atoms, 2×2×2 k-mesh) on 4 vCPUs (AMD EPYC), summing to 36 min.", "r²SCAN DFPT permittivity and Born charges with their ground state (8 atoms, 144 k-points, further k-points of its own for the field's response): 34 s on 16 vCPUs (AMD EPYC).", "phono3py and FourPhonon, phonon Boltzmann transport with three-phonon scattering and randomly sampled four-phonon processes, after a fit of force constants to given forces (8 atoms, 1,210 three-phonon q-points): 2.8 min on 16 vCPUs (AMD EPYC).", "Together these used 8.6 vCPU-hours."]}}